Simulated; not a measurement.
{"formula": "YSeI", "space_group": "Pmmn", "property": "relaxed structure and formation energy", "method": {"name": "r²SCAN+rVV10", "program": "dft", "known_error": "On layered crystals in our tests, it missed measured formation enthalpies by 0.08 eV per atom and volumes by 1.9% on average. Its competing phases and elements may have used any of our builds. Put on one zero, their energies agreed within 0.13 meV per atom in nine of ten, but about one magnetic run in fifty ended in another state."}, "notes": ["The values with spin–orbit coupling rest on a further run, with no atom moved. All the others leave it out.", "The hull is built from a list of measured and predicted phases of these elements, in the same method. Most of those were relaxed by a learned potential and then loosely by DFT, which in a few left the potential's cell as it was.", "In our tests the cohesive energies of 22 transition metals missed by 0.4 eV per atom on average, and a compound carries its elements' errors in proportion.", "The formation energy is relative to hcp Y (ferromagnetic in r²SCAN+rVV10, unlike the real metal; the moments lower that metal by about 40 meV per Y atom), trigonal Se and solid I₂.", "Our list of phases has no other structure of this formula, so none was compared.", "The gap in r²SCAN+rVV10 is typically 20 to 30% too narrow, by our tests.", "With spin–orbit coupling a gap in r²SCAN+rVV10 is usually too narrow, so it needn't be nearer the real one than the gap without."], "values": {"formation_energy_eV_per_atom": -1.949, "energy_above_hull_meV_per_atom": 0, "cohesive_energy_eV_per_atom": 4.78, "band_gap_eV": 2.54, "gap_is_direct": false, "least_direct_gap_eV": 2.57, "density_g_per_cm3": 4.65, "volume_Å3_per_atom": 35.12, "magnetic_order": "none", "formation_energy_with_spin_orbit_eV_per_atom": -1.94, "band_gap_with_spin_orbit_eV": 2.36, "least_direct_gap_with_spin_orbit_eV": 2.36, "dimensions_of_bonding": 2, "is_polar": false, "nearest_neighbours_Å": {"Y–Se": 2.83, "Y–I": 3.03}, "neighbours": {"Y": "4 Se (2 at 2.83 and 2 at 2.86 Å) and 2 I at 3.03 Å [YSe₄I₂ octahedron, angles 86 to 95°]", "Se": "4 Y (2 at 2.83 and 2 at 2.86 Å)", "I": "2 Y at 3.03 Å (88° apart)"}, "lowest_mixture_of_other_formulas": [{"formula": "Y2Se3", "space_group": "Fddd", "share_of_atoms": 0.556, "formation_energy_eV_per_atom": -2.192, "structure_is_from": "the Materials Project"}, {"formula": "YI3", "space_group": "R-3", "share_of_atoms": 0.444, "formation_energy_eV_per_atom": -1.624, "structure_is_from": "the Materials Project"}], "energy_above_that_mixture_meV_per_atom": -10}, "structure": {"origin_choice": 2, "cell": {"a": 4.224, "b": 5.634, "c": 8.855}, "sites": [["Y", "2a", 0.25, 0.25, 0.1267], ["Se", "2b", 0.25, 0.75, 0.0911], ["I", "2b", 0.25, 0.75, 0.628]], "relaxed_in": "r²SCAN+rVV10", "before_relaxation": {"source": "a calculated one, made by putting other elements into a structure from the Materials Project or the Crystallography Open Database and relaxing it with the learned potential PET-OMat", "space_group": "Pmmn", "origin_choice": 2, "cell": {"a": 4.264, "b": 5.65, "c": 10.114}, "sites": [["Y", "2a", 0.25, 0.25, 0.1141], ["Se", "2b", 0.25, 0.75, 0.0766], ["I", "2b", 0.25, 0.75, 0.6695]]}}, "notes_on_the_results": {"notes": ["DFT reaches this structure both by itself and after a learned potential has taken the relaxation's first steps. No distortion of lower symmetry was looked for, except any that an order of spins or orbitals brings, so the crystal may be unstable against one.", "Through its 4 Se and 2 I, Y shares edges with 6 Y, and corners with 2 Y (Y–Se–Y 167°).", "The strongest bonds, judged by their lengths, form layers, and the shortest contact between those is I–I at 4.19 Å.", "No moments survive from a start with parallel spins.", "The band gap is indirect, from a point near k = (0, 0.33, 0.5) to Γ. The least direct gap lies at Γ. Here k is in the reciprocal axes of the conventional cell."]}, "run_times": {"relaxation_and_ground_state": ["The learned potential PET-MAD, first guess at the structure, which DFT may not use (6 atoms): 13 s on 4 vCPUs (Intel Xeon).", "r²SCAN+rVV10 single point, 3 runs (6 atoms): from 19 s (36 k-points) to 27 s (40 k-points, spin-polarised) on 4 vCPUs (Intel Xeon), summing to 71 s.", "r²SCAN+rVV10 relaxation, 3 runs (6 atoms): from 20 s (36 k-points, 5 steps) to 33 s (48 k-points, 7 steps) on 4 vCPUs (Intel Xeon), summing to 78 s.", "r²SCAN+rVV10 relaxation (6 atoms, 180 k-points, 2 steps): 6 s on 16 vCPUs (Intel Xeon).", "r²SCAN+rVV10 single point with band energies, 3 runs (6 atoms, 48 k-points): from 4 s (bands at 7 k-points) to 28 s (bands at 80 k-points) on 4 vCPUs (Intel Xeon), summing to 47 s.", "r²SCAN+rVV10+SOC single point with band energies, 2 runs (6 atoms, 36 k-points): 5 s (bands at 14 k-points) and 7 s (with a search for the band edges over many further k-points) on 16 vCPUs (Intel Xeon).", "Together these used 19 vCPU-minutes."]}}